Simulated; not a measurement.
{"formula": "SrMgF4", "space_group": "P2_1", "property": "relaxed structure and ground state", "method": {"name": "revPBE+D3", "program": "dft", "in_general": "The crystal is relaxed with density functional theory in a plane-wave PAW code, using revPBE+D3, with spin. That is revPBE, a GGA functional, with the D3(BJ) correction for dispersion forces. DFT starts from a learned potential's guess (PET-MAD or PET-OMat) where that lies near the starting structure, and from the starting structure too where the guess goes far. A few collinear magnetic orders are tried wherever a moment survives, and the relaxation keeps the starting symmetry unless such an order lowers it. All this is at 0 K, for perfectly ordered crystals, without zero-point energy, spin–orbit coupling or a Hubbard U."}, "values": {"volume_Å3_per_atom": 13.76, "density_g_per_cm3": 3.78, "formation_energy_eV_per_atom": -3.692, "band_gap_eV": 6.98, "least_direct_gap_eV": 6.98, "magnetic_order": "none"}, "structure": {"cell": {"a": 7.61, "b": 17.109, "c": 7.873, "beta": 104.89}, "sites": [["Sr", "2a", 0.1578, 0, 0.163], ["Sr", "2a", 0.1457, 0.6701, 0.6601], ["Sr", "2a", 0.1669, 0.335, 0.6651], ["Sr", "2a", 0.1867, 0.6829, 0.1685], ["Sr", "2a", 0.2108, 0.0193, 0.6825], ["Sr", "2a", 0.2278, 0.3554, 0.1815], ["Mg", "2a", 0.3279, 0.8596, 0.4568], ["Mg", "2a", 0.3297, 0.8572, 0.9559], ["Mg", "2a", 0.3331, 0.1932, 0.9608], ["Mg", "2a", 0.3406, 0.1927, 0.4564], ["Mg", "2a", 0.3394, 0.5246, 0.4624], ["Mg", "2a", 0.3425, 0.5256, 0.9589], ["F", "2a", 0.0912, 0.9202, 0.869], ["F", "2a", 0.0963, 0.5846, 0.3834], ["F", "2a", 0.0995, 0.9246, 0.4315], ["F", "2a", 0.0995, 0.2583, 0.9303], ["F", "2a", 0.115, 0.2604, 0.3722], ["F", "2a", 0.1107, 0.5895, 0.9177], ["F", "2a", 0.1619, 0.7651, 0.431], ["F", "2a", 0.1717, 0.1, 0.3996], ["F", "2a", 0.1705, 0.4336, 0.9007], ["F", "2a", 0.1853, 0.0969, 0.9427], ["F", "2a", 0.2147, 0.4253, 0.4489], ["F", "2a", 0.2129, 0.7561, 0.9071], ["F", "2a", 0.2694, 0.1908, 0.691], ["F", "2a", 0.2714, 0.8579, 0.1924], ["F", "2a", 0.3339, 0.5494, 0.7094], ["F", "2a", 0.3486, 0.5042, 0.2115], ["F", "2a", 0.3861, 0.8705, 0.7196], ["F", "2a", 0.3877, 0.2069, 0.2206], ["F", "2a", 0.4209, 0.9724, 0.4507], ["F", "2a", 0.4274, 0.9674, 0.0107], ["F", "2a", 0.4296, 0.3054, 0.9461], ["F", "2a", 0.437, 0.6331, 0.441], ["F", "2a", 0.454, 0.2974, 0.5316], ["F", "2a", 0.4519, 0.6303, 0.0433]], "relaxed_in": "revPBE+D3", "starting_structure": "a measured one from the Crystallography Open Database", "before_relaxation": {"space_group": "P2_1", "cell": {"a": 7.493, "b": 16.925, "c": 7.825, "beta": 105.04}, "sites": [["Sr", "2a", 0.1619, 0, 0.1651], ["Sr", "2a", 0.1635, 0.6701, 0.6649], ["Sr", "2a", 0.1692, 0.3342, 0.6655], ["Sr", "2a", 0.1836, 0.6773, 0.1689], ["Sr", "2a", 0.2084, 0.0159, 0.6802], ["Sr", "2a", 0.2217, 0.3509, 0.1805], ["Mg", "2a", 0.329, 0.8571, 0.4579], ["Mg", "2a", 0.3296, 0.8553, 0.9568], ["Mg", "2a", 0.3317, 0.1908, 0.9597], ["Mg", "2a", 0.3367, 0.1904, 0.4568], ["Mg", "2a", 0.3366, 0.5228, 0.4621], ["Mg", "2a", 0.3408, 0.523, 0.9577], ["F", "2a", 0.0934, 0.9186, 0.8749], ["F", "2a", 0.0952, 0.5835, 0.3906], ["F", "2a", 0.0993, 0.922, 0.4246], ["F", "2a", 0.1006, 0.2561, 0.9221], ["F", "2a", 0.1079, 0.2565, 0.3804], ["F", "2a", 0.1103, 0.5874, 0.9095], ["F", "2a", 0.1631, 0.7637, 0.4274], ["F", "2a", 0.1717, 0.0972, 0.4035], ["F", "2a", 0.1715, 0.4314, 0.9036], ["F", "2a", 0.1778, 0.0958, 0.9344], ["F", "2a", 0.2035, 0.4248, 0.4416], ["F", "2a", 0.2036, 0.7564, 0.9114], ["F", "2a", 0.2838, 0.1893, 0.6962], ["F", "2a", 0.2872, 0.8586, 0.1963], ["F", "2a", 0.3337, 0.5418, 0.7102], ["F", "2a", 0.3437, 0.5101, 0.2099], ["F", "2a", 0.3753, 0.867, 0.719], ["F", "2a", 0.3776, 0.2042, 0.2174], ["F", "2a", 0.4252, 0.97, 0.4613], ["F", "2a", 0.4286, 0.966, 0.0008], ["F", "2a", 0.4302, 0.3029, 0.9537], ["F", "2a", 0.4351, 0.6329, 0.4534], ["F", "2a", 0.4467, 0.297, 0.5192], ["F", "2a", 0.4481, 0.6293, 0.0251]]}}, "measured": ["Measured at 298 K: a = 7.493 Å, b = 16.925 Å, c = 7.825 Å and β = 105.04° (Ishizawa et al., Acta Crystallographica C, 2001; COD 2012071). The relaxed volume is 3.4% larger. In the measured cell, the relaxed fractional coordinates put every atom within 0.14 Å of its measured place."], "notes_on_the_results": {"notes": ["Relaxed SrMgF₄: space group P2_1, 72 atoms in the primitive cell, 13.76 Å³ per atom, 3.78 g/cm³", "Neighbours: Sr1 and Sr3 have 9 F at 2.39 to 2.73 Å. Sr2 has 7 F at 2.39 to 2.63 Å [1 more F at 3.20 Å]. Sr4 has 9 F (7 at 2.46 to 2.62 and 2 at 3.06 to 3.11 Å) [1 more F at 3.28 Å]. Sr5 has 10 F at 2.49 to 3.25 Å [2 more F at 3.46 to 3.52 Å]. Sr6 has 10 F at 2.45 to 3.02 Å. Mg1, Mg2, Mg3, Mg4, Mg5 and Mg6 have 6 F at 1.94 to 2.07 Å [MgF₆ octahedron, angles 77 to 103°]. F1, F2, F3, F4, F5, F6, F7, F8 and F9 have 1 Mg at 2.02 to 2.07 Å and 3 Sr at 2.45 to 2.70 Å. F10 has 1 Mg at 1.98 Å and 3 Sr (1 at 2.45, 1 at 2.49 and 1 at 3.11 Å). F11 and F12 have 1 Mg at 1.94 Å and 2 Sr at 2.39 to 2.46 Å. F13 and F14 have 2 Mg at 2.01 to 2.05 Å (152 to 156° apart) and 2 Sr (1 at 2.57 to 2.58 and 1 at 2.96 to 3.06 Å). F15, F22 and F24 have 2 Mg at 1.96 to 2.02 Å (138 to 156° apart) and 1 Sr at 2.49 to 2.62 Å. F16 has 2 Mg at 2.01 and 2.02 Å (159° apart) and 3 Sr (1 at 2.70, 1 at 3.25 and 1 at 3.28 Å). F17, F19, F20, F21 and F23 have 2 Mg at 1.95 to 2.07 Å (134 to 153° apart) and 2 Sr at 2.62 to 3.02 Å. F18 has 2 Mg at 1.99 Å (154° apart) and 1 Sr at 2.80 Å. The shortest Sr–Mg distance is 3.36 Å, Mg–Mg 3.72 Å and Sr–Sr 3.92 Å.", "Formation energy: −3.692 eV per atom, from fcc Sr (space group Fm-3m), hcp Mg (space group P6_3/mmc) and F₂ molecules.", "Magnetism: no moments survive from a start with parallel spins.", "Band gap (revPBE+D3): 6.98 eV, direct, at Γ."]}, "run_times": {"this_calculation": ["The learned potential PET-MAD, first guess at the structure, which DFT may not use (72 atoms): 14 s on 4 vCPUs (Intel Xeon).", "revPBE+D3 single point, 2 runs (72 atoms): 55 s (48 k-points) and 73 s (12 k-points, spin-polarised) on 16 vCPUs.", "revPBE+D3 relaxation (72 atoms, 12 k-points, 7 steps): 72 s on 16 vCPUs (AMD EPYC).", "revPBE+D3 single point with band energies, 2 runs (72 atoms, 12 k-points): 24 s (bands at 5 k-points) and 2.1 min (bands at 42 k-points) on 16 vCPUs (AMD EPYC).", "s-dftd3, D3 dispersion energies at several volumes (72 atoms): 2 s on 4 vCPUs (AMD EPYC).", "Together these used 94 vCPU-minutes."]}}